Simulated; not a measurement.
{"formula": "PdPt", "space_group": "I4_1/amd", "property": "electric field gradients and quadrupole couplings", "method": {"name": "r²SCAN", "program": "our DFT code", "known_error": "These runs use our DFT code's usual PAW data, as the ground state did."}, "notes": ["The gradients are for atoms at rest. Vzz is the tensor's principal value of largest size. A coupling is the size of eQVzz/h, for the isotope's tabulated quadrupole moment Q (Stone, IAEA, INDC(NDS)-0833, 2021).", "Spin–orbit coupling is left out, which can move the gradients at and beside Pt. In our tests it moved some heavy elements' by next to nothing, and Bi's in Bi₂Se₃ by over half.", "We haven't compared a gradient at Pt with measurement, so the known error doesn't cover it.", "The gradients are those of the magnetic state, whose order, uneven filling of the orbitals or slight distortion can give a site a gradient or an asymmetry that the structure's symmetry forbids. Where it makes a site's atoms differ, the largest is given. An NQR line leaves out the hyperfine field of that order, which would split it.", "The remaining notes are on the crystal's structure and ground state.", "The magnetic orders were compared without spin–orbit coupling, which is strong on Pt, and can change which is lowest."], "caution": "Some of these results are doubtful; see the notes after them.", "values": {"sites": {"Pd": {"Vzz_1e21_V_per_m2": -0.2, "asymmetry": 0.0, "isotope": "105Pd", "quadrupole_coupling_size_MHz": 3.16, "highest_NQR_line_MHz": 0.947}, "Pt": {"Vzz_1e21_V_per_m2": 0.76, "asymmetry": 0.0, "Vzz_axis": "along c"}}}, "structure": {"origin_choice": 2, "cell": {"a": 3.933, "c": 7.817}, "sites": [["Pd", "4a", 0, 0.75, 0.125], ["Pt", "4b", 0, 0.25, 0.375]], "relaxed_in": "r²SCAN", "starting_structure": "a calculated one from the Alexandria database"}, "ground_state": {"method": "r²SCAN", "program": "our DFT code", "energy_above_hull_meV_per_atom": 9, "magnetic_order": "ferromagnetic"}, "notes_on_the_results": {"notes": ["At Pt, a coarser mesh of k-points changes the gradient by 6%.", "By Löwdin's projections in our DFT code, Pt's d orbitals hold 8.94 electrons, and dxy + dx²−y² − (dxz + dyz)/2 − dz² is +0.04, with z along the axis of Vzz. These counts move charge from anions to cations, so they compare only between sites with like neighbours, and to about 0.03 electron. A positive imbalance makes Vzz more positive, but uneven p orbitals, which aren't counted, often outweigh it.", "The gradient at Pd and Pt is what is left of large parts that cancel. In our repeats of gradients over 0.3 × 10²¹ V/m² that passed our other checks, our DFT code's and VASP's sizes differed by over a quarter at 3 of 36 sites of Pd.", "At Pd, a coarser mesh of k-points may change the gradient by up to a quarter, or by 0.04 × 10²¹ V/m² where it is small.", "The remaining notes are on the crystal's structure and ground state.", "The crystal lies 9 meV per atom above another structure of this formula, one from the Materials Project in space group R-3m.", "DFT often gives a metal weak moments that the real one lacks, so this one's may not be real.", "Spin–orbit coupling takes the ground state's density of states at the Fermi level from 1.14 to 1.48 per eV per atom. So large a change may come from a sharp peak, and is then unreliable.", "Spin–orbit coupling takes the ground state's largest spin moment from 0.53 to 0.30 μB."]}, "run_times": {"this_property": ["Our DFT code, r²SCAN single point with electric field gradients (4 atoms, 16,000 k-points, spin-polarised): 60 s on 16 vCPUs (Intel Xeon).", "Our DFT code, r²SCAN single point with electric field gradients on a coarser k-mesh as a check, 3 runs (4 atoms, 6,615 k-points, spin-polarised): 67 s to 2.8 min each on 4 vCPUs (Intel Xeon), summing to 5.4 min.", "Our DFT code, r²SCAN search for the lowest filling of the orbitals with electric field gradients on a coarser k-mesh as a check (4 atoms, 6,615 k-points, spin-polarised): 1.9 min on 4 vCPUs (Intel Xeon).", "Our DFT code, r²SCAN single point (4 atoms, 3,456 k-points, spin-polarised): 76 s on 4 vCPUs (Intel Xeon).", "Together these used 50 vCPU-minutes."]}}